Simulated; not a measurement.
{"formula": "VFe5Pt6", "space_group": "Cmmm", "property": "Bader charges", "method": {"name": "r²SCAN, with Bader's analysis of the density", "program": "our DFT code", "known_error": "In our tests on over 100 crystals, our DFT code's and VASP's mean charges of an element differed by 0.01 e in the median, and by about 0.3 e at most, in perchlorates, where our DFT code's match a calculation with all the electrons."}, "notes": ["A Bader charge is not an oxidation state: in a salt it's usually smaller, and in an alloy it also counts how the atoms share the space.", "Our own script averages the atoms' charges, and gives any maximum of the density on a bond between two like atoms of a non-metal or metalloid to those atoms.", "Electrons between the atoms, as in an electride, count as an atom's unless the density has a maximum there.", "The values leave out spin–orbit coupling.", "The remaining notes are on the crystal's structure and ground state.", "r²SCAN can give a metal moments that are too large, or that the real one lacks, and can choose the wrong order."], "structure": {"cell": {"a": 3.836, "b": 11.591, "c": 7.537}, "sites": [["V", "2a", 0, 0, 0], ["Fe", "2d", 0, 0, 0.5], ["Fe", "4i", 0, 0.3347, 0], ["Fe", "4j", 0, 0.334, 0.5], ["Pt", "4l", 0, 0.5, 0.2477], ["Pt", "8n", 0, 0.1667, 0.2489]], "relaxed_in": "r²SCAN", "starting_structure": "a calculated one from the Alexandria database"}, "values": {"mean_charges_e": {"V": 1.28, "Fe": 0.73, "Pt": -0.82}, "mean_basin_volumes_Å3": {"V": 9.3, "Fe": 10.2, "Pt": 17.8}}, "ground_state": {"method": "r²SCAN", "program": "our DFT code", "energy_above_hull_meV_per_atom": 0, "magnetic_order": "ferrimagnetic"}, "run_times": {"this_property": ["Our DFT code, r²SCAN single point with Bader charges (12 atoms, 540 k-points, spin-polarised): 63 s on 16 vCPUs (AMD EPYC)."]}}